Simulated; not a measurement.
{"formula": "Ti3SbS8", "space_group": "R-3m", "property": "plasma frequency and Fermi velocity", "method": {"name": "r²SCAN+rVV10", "program": "The DFT code and BoltzTraP2 26.3.1", "known_error": "In our tests on 28 metals, its plasma frequencies missed the measured ones by 13% in the median and were mostly too high, most of all in the magnets Fe and FeSn, at 1.7 and 2.6 times the measured."}, "notes": ["BoltzTraP2 interpolated the bands from 595 irreducible k-points. The sums over the Fermi surface are at 300 K, without spin–orbit coupling. The plasma frequency is Drude's, unscreened. All electrons are taken to have one mean free path λ, which isn't calculated. Correlations that make electrons heavier are left out."], "structure": {"cell": {"a": 7.038, "c": 17.66}, "sites": [["Ti", "9d", 0.5, 0, 0.5], ["Sb", "3b", 0, 0, 0.5], ["S", "6c", 0, 0, 0.2446], ["S", "18h", 0.1599, 0.8401, 0.087]], "relaxed_in": "r²SCAN+rVV10", "starting_structure": "a calculated one from the Alexandria database"}, "values": {"plasma_frequency_eV": 1.59, "rms_fermi_velocity_1e5_m_per_s": 2.86, "resistivity_times_mean_free_path_1e-16_ohm_m2": 59.4, "lowest_plasma_frequency_eV": 0.21, "highest_plasma_frequency_eV": 1.95, "resistivity_times_mean_free_path_along_best_axis_1e-16_ohm_m2": 40.0, "resistivity_times_mean_free_path_along_worst_axis_1e-16_ohm_m2": null}, "ground_state": {"method": "r²SCAN+rVV10", "program": "dft", "energy_above_hull_meV_per_atom": 51, "magnetic_order": "none"}, "notes_on_the_results": {"notes": ["The plasma frequency is 1.95 eV in the ab plane and 0.21 along c, with a root mean square of 1.59. On their own k-mesh, these sums have 0.25 states per eV and atom at the Fermi level.", "The resistivity times λ is 40.0 × 10⁻¹⁶ Ω m² in the ab plane and 2200 along c, with a harmonic mean of 59.4. A product of over 999 isn't given as a value, since it is only rough, and the k-mesh's noise can make it far too low.", "The remaining notes are on the crystal's structure and ground state.", "The crystal's relaxation began in space group C2/m with 12 atoms in the primitive cell, and ended within 0.03 Å of the higher symmetry of space group R-3m."]}, "run_times": {"this_property": ["r²SCAN+rVV10 single point with band energies, 5 runs (12 atoms, 192 k-points): from 10 s (bands at 88 k-points) to 20 s (bands at 320 k-points) on 16 vCPUs, summing to 82 s.", "BoltzTraP2, band interpolation and Boltzmann transport, 3 runs (12 atoms): from 2 s (3 bands, 88 irreducible k-points) to 3 s (4 bands, 595 irreducible k-points) on 4 vCPUs (AMD EPYC), summing to 8 s.", "Together these used 22 vCPU-minutes."]}}